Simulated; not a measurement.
{"step": "SiBr3Cl* → SiBr2Cl* + Br*", "face": "ZrSi₂(021)", "about": "Part of a network of reactions for the thermal atomic layer deposition of ZrSi2 on itself. The slab was cut from the crystal at rev-vdW-DF2's lattice (a = 3.698, b = 14.789, c = 3.674 Å), and is 8.9 Å thick, with its lowest 56% of atoms held and Si outermost. In rev-vdW-DF2 it had the lowest surface energy, by only 2.8%, of 36 endings of 9 low-index faces that aren't polar, each in its smallest cell, at chemical potentials midway between those of the film's equilibria with its two neighbouring solids. In rev-vdW-DF2's tests of this slab with Cl, CO and an adatom, a finer k-mesh than the energies' moved an energy of adsorption by up to 0.02 eV (1.3%), a wider cell (where the site was the same) by 0.03 eV (2.3%), and more held layers by 0.10 eV (7.1%), where the percentages are of those energies' mean size. By rev-vdW-DF2's static energies this ending would take up more Si even at the film's Si-poor limit, so a lone fragment here binds to a face that would probably be partly covered.", "method": "Plane-wave PAW DFT in our DFT code. rev-vdW-DF2 made the structures and vibrations, from starts that learned potentials proposed, and r²SCAN+rVV10, optB88-vdW and RPBE are single points on those structures. optB88-vdW is close kin to rev-vdW-DF2, so their agreement shows little, and RPBE has no dispersion, so it binds large fragments too weakly. A star marks what is adsorbed. Each fragment is alone in its cell on a clean face, where a film that grows is crowded and rough. Energies are electronic, with no zero-point energy unless they say so. The slab is Zr18Si36, with its lowest 30 atoms held, in a cell of 0.92 nm² by 27.5 Å, with a dipole correction. Its k-mesh is 2×2 shifted for structures and 3×3 for energies, which are extrapolated from a Gaussian smearing of 0.2 eV. Each energy had a search for lower electronic states. rev-vdW-DF2's also tested for a magnet, and the other methods have spin only where it found one. Wavenumbers are with the slab held still, so by the reduced mass the stretch of a bond to one of its atoms is too low, by up to about half where that atom is much the lighter. Reactants and products are each at their lowest found, and apart, from runs that aren't among those timed here. For a metal complex that any cycle doses, a whole silane, H2, O2, O3 and N2O, that is only among the forms in which it lands from the gas. Free molecules and solids were relaxed in rev-vdW-DF2 too, in cells and meshes of their own, and each method has one cutoff for them and the slab. Atoms count as bonded within 1.22 times the sum of their covalent radii plus 0.1 Å, and hollows of different stacking aren't told apart.", "search": "The learned potential PET-MAD began 18 scans and 40 guesses with the bonds half made, and refined the lowest, which it also tried at 24 other places. Another learned potential climbed from 32 copies of the lowest tops. DFT tried 4 of the lowest paths, and a lower one may exist. Moves between sites and conformers are taken to be faster than the step. One calculator jumped between all these structures, which is the likely cause of any warning on its trajectory's energy.", "known_errors": ["Against 15 barriers of small molecules on Ru, Rh, Ir and NiAl, derived from measurements (three are those of functionals that match molecular beams, one of them RPBE), the mean absolute error was 0.41 eV (46% of the mean size) in rev-vdW-DF2, 0.50 (55%) in r²SCAN+rVV10, 0.35 (39%) in optB88-vdW and 0.16 (18%) in RPBE. On average rev-vdW-DF2 put the 7 from the gas 0.56 eV (77%) too low, the 5 splittings on the surface 0.29 eV (31%) too low and the 3 recombinations 0.28 eV (22%) too high. In rev-vdW-DF2, 29 differences between them of over 0.2 eV (0.87 on average) were 58% off, and 86% had the right sign. So rev-vdW-DF2 missed our pass mark (0.2 eV and 25%, with differences under 50% off and 85% right in sign). RPBE met it. Trends between faces are barely tested. No measured case had a halogen, a precursor or a large ligand, or was on Mo or a silicide.", "A random 162 steps were searched again on PET-MAD alone, about three times as hard and from another seed. In rev-vdW-DF2 its top was over 0.1 eV lower (about 14% of a typical barrier) in 24, and that much higher in 11. Only 10 of the lower ones were converged saddles that lead to the products, and those were at most 0.5 eV lower.", "As a test of the program alone, VASP made r²SCAN+rVV10 single points on the same structures for 1099 steps of smaller fragments without spin. Its barriers differed from our DFT code's by a mean 0.004 eV (0.6% of their mean size), and by at most 0.03."], "outcome": "The top is a saddle that was converged on DFT's forces, with a negative curvature along its mode. DFT relaxations from its two sides gave the structures before and after it. Those could stop at 0.05 eV/Å, so either may be a shelf and no true minimum.", "top_above_the_reactants_eV": {"rev-vdW-DF2": 0.11, "r²SCAN+rVV10": 0.3, "optB88-vdW": 0.16, "RPBE": 0.35, "range": "0.24 eV, 104% of their mean size (0.19 eV without RPBE)"}, "top_above_the_free_molecule_eV": {"rev-vdW-DF2": -0.37, "r²SCAN+rVV10": -0.19, "optB88-vdW": -0.44, "RPBE": 0.7, "range": "1.14 eV, 268% of their mean size (0.25 eV without RPBE)", "signs": "differ, but only by RPBE's"}, "reaction_energy_eV": {"rev-vdW-DF2": -1.84, "r²SCAN+rVV10": -1.97, "optB88-vdW": -1.77, "RPBE": -1.37, "range": "0.60 eV, 35% of their mean size (0.20 eV without RPBE)", "signs": "agree"}, "rates": {"about": "By transition-state theory, at kT/h over the highest in free energy of the top and the two sides, with no tunnelling, diffusion or count of equivalent paths. Where two fragments meet, a constant is per site, and is to be multiplied by both coverages. The adsorbate's atoms vibrate harmonically on a rigid slab, with imaginary modes and those under 50 cm⁻¹ raised to that, which understates the entropy of what is loosely bound.", "°C": [200, 300, 400], "forward": {"rev-vdW-DF2_zero_point_change_to_the_top_eV": -0.03, "rev-vdW-DF2_prefactor_over_the_top_at_300_°C_per_s": "5.3e+12", "log10_rate_constant_per_s": {"rev-vdW-DF2": [11.8, 12.0, 12.1], "r²SCAN+rVV10": [9.8, 10.3, 10.7], "optB88-vdW": [11.3, 11.6, 11.8], "RPBE": [9.2, 9.9, 10.3], "range": [2.6, 2.1, 1.8], "range_without_RPBE": [2.0, 1.7, 1.4]}}, "backward": {"rev-vdW-DF2_zero_point_change_to_the_top_eV": -0.01, "rev-vdW-DF2_prefactor_over_the_top_at_300_°C_per_s": "5.0e+12", "log10_rate_constant_per_s": {"rev-vdW-DF2": [-8.0, -4.4, -1.8], "r²SCAN+rVV10": [-11.3, -7.1, -4.2], "optB88-vdW": [-7.7, -4.1, -1.6], "RPBE": [-5.5, -2.3, -0.1], "range": [5.8, 4.8, 4.1], "range_without_RPBE": [3.6, 3.0, 2.6]}}, "from_the_gas": {"about": "Of an ideal gas that is trapped at every collision, and then either leaves or takes this step, on 15 sites a nm².", "collisions_per_site_and_s_at_10_Pa": [4600.0, 4200.0, 3900.0], "log10_chance_per_collision": {"rev-vdW-DF2": [-0.8, -1.2, -1.5], "r²SCAN+rVV10": [-2.6, -2.8, -2.8], "optB88-vdW": [-0.3, -0.7, -1.0], "RPBE": [-12.1, -10.6, -9.5], "range": [11.8, 9.9, 8.5], "range_without_RPBE": [2.3, 2.1, 1.8]}}}, "in_rev-vdW-DF2": {"apart": {"SiBr3Cl*": "no bond to the slab", "Br*": "Br to 1 Si and 1 Zr", "SiBr2Cl*": "Si to 1 Si; Br to 1 Zr"}, "along_the_path": {"before": {"eV_against_the_top_on_the_structures_mesh": -0.11, "parting_Si2–Br5_Å": 2.27, "bonded": "Br to 1 Zr"}, "top": {"eV_against_the_top_on_the_structures_mesh": 0.0, "parting_Si2–Br5_Å": 2.44, "bonded": "Br to 1 Zr; Br to 1 Si and 1 Zr"}, "after": {"eV_against_the_top_on_the_structures_mesh": -1.42, "parting_Si2–Br5_Å": 4.14, "bonded": "Si to 1 Si; Br to 1 Zr; Br to 1 Si and 1 Zr"}}, "at_the_top": {"bonds_to_the_slab_Å": {"Br4–Zr(s)": [3.22], "Br5–Si(s)": [2.82], "Br5–Zr(s)": [2.86]}, "own_bonds_Å": {"Cl1–Si2": 2.07, "Si2–Br3": 2.25, "Si2–Br4": 2.3, "Si2–Br5": 2.44}, "bader_charge_e": -0.38, "bader_charges_e": {"Cl1": -0.71, "Si2": 2.01, "Br3": -0.6, "Br4": -0.61, "Br5": -0.47}, "work_function_eV": {"clean": 4.95, "with_it": 4.93}, "d_band_centre_of_the_bonded_atoms_when_clean_eV": 1.31, "largest_move_of_a_slab_atom_Å": 0.2, "wavenumbers_cm-1": "42i 20 28 37 43 50 68 85 105 126 136 176 345 412 517", "structure_Å": "Cl1 0.00 0.00 4.94; Si2 -0.79 0.56 3.12; Br3 -2.75 1.59 3.52; Br4 0.72 2.06 2.24; Br5 -0.51 -1.36 1.63; Zr(s) 0.45 1.97 -0.96; Zr(s) -1.60 -1.11 -1.00; Si(s) 0.67 -2.70 -0.55"}}, "notes": ["SiBr3Cl* is taken as it lands from the gas, with no full bond from its Si to the slab. A form with one may be much lower, and may be the one in which it lands on another face.", "In RPBE the reactant lies above the free molecule at this structure, so that method's rates here mean little."], "run_times": ["a search for a fragment's poses with the learned potential PET-MAD (59 atoms): 373 s on 16 vCPUs (Intel Xeon).", "a search for a step's saddles with the learned potential PET-MAD (59 atoms): 1,013 s on 16 vCPUs (AMD EPYC).", "rev-vdW-DF2 search for a saddle and its ends in our DFT code, with the learned potential PET-MAD choosing the steps, 2 runs (59 atoms): 246 to 358 s each on 16 vCPUs (AMD EPYC).", "rev-vdW-DF2 relaxation of a slab in our DFT code (54 atoms): 18 s on 16 vCPUs (AMD EPYC).", "rev-vdW-DF2 single point on a slab in our DFT code, with a search for lower electronic states, 3 runs (54 to 59 atoms): 10 to 330 s each on 16 vCPUs (AMD EPYC, Intel Xeon).", "r²SCAN+rVV10 single point on a slab in our DFT code, with a search for lower electronic states, 2 runs (54 to 59 atoms): 61 to 227 s each on 16 vCPUs (AMD EPYC, Intel Xeon).", "optB88-vdW single point on a slab in our DFT code, with a search for lower electronic states, 2 runs (54 to 59 atoms): 22 to 75 s each on 16 vCPUs (Intel Xeon).", "RPBE single point on a slab in our DFT code, with a search for lower electronic states, 2 runs (54 to 59 atoms): 27 to 42 s each on 16 vCPUs (AMD EPYC, Intel Xeon).", "searches for saddles and their ends with a learned potential, and not DFT (59 atoms): 28 s on one shared H100.", "rev-vdW-DF2 force constants of an adsorbate by finite differences in our DFT code (59 atoms): 358 s on 16 vCPUs (Intel Xeon)."]}